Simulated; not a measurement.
{"formula": "Fe2Rh5ZnB2", "space_group": "P4/mbm", "property": "relaxed structure and formation energy", "method": {"name": "r²SCAN", "program": "dft", "known_error": "On magnetic metals in our tests, it missed measured formation enthalpies by 0.08 eV per atom and volumes by 2% on average. Its competing phases and elements may have used any of our builds. Put on one zero, their energies agreed within 0.13 meV per atom in nine of ten, but about one magnetic run in fifty ended in another state."}, "notes": ["A learned potential took the relaxation's first steps, and DFT finished it. No distortion of lower symmetry was looked for, except any that an order of spins or orbitals brings, so the crystal may be unstable against one.", "The hull is built from a list of measured and predicted phases of these elements, in the same method. Most of those were relaxed by a learned potential and then loosely by DFT, which in a few left the potential's cell as it was.", "In our tests the cohesive energies of 22 transition metals missed by 0.4 eV per atom on average, and a compound carries its elements' errors in proportion.", "The states at the Fermi level are averaged over about 0.1 eV.", "A label such as Rh1 counts that element's sites, in the structure's order.", "Our list of phases has no other structure of this formula, so none was compared.", "r²SCAN puts the magnetic metals Cr, Fe and Co too low in energy beside many of their compounds, so one that has been made can seem unstable, most of all where that element is among its competing phases. In our tests, the formation energies of CoSb, Co₂P, Zr₂Co, HfCo₂, FeGe, FeSi and Cr₃Si lay about 0.1 to 0.2 eV per atom above measured ones, but those of Pt's alloys with Cr or Fe (CrPt₃, FePt, FePt₃ and Fe₃Pt) lay about as far below.", "r²SCAN can give a metal moments that are too large, or that the real one lacks, and can choose the wrong order."], "values": {"formation_energy_eV_per_atom": -0.36, "energy_above_hull_meV_per_atom": 30, "cohesive_energy_eV_per_atom": 5.4, "band_gap_eV": 0.0, "states_at_fermi_level_per_eV_per_atom": 0.35, "unenhanced_sommerfeld_coefficient_mJ_per_K2_per_mol_of_atoms": 0.82, "density_g_per_cm3": 9.72, "volume_Å3_per_atom": 12.19, "magnetic_order": "ferromagnetic", "kind_of_order_is_decided_in_this_method": true, "net_moment_μB_per_formula_unit": 8.75, "dimensions_of_bonding": 3, "is_polar": false, "nearest_neighbours_Å": {"Rh–B": 2.1, "Rh–Zn": 2.53, "Fe–B": 2.54}, "neighbours": {"Fe": "3 B (1 at 2.54 and 2 at 2.85 Å), 10 Rh (2 at 2.72, 4 at 2.74 and 4 at 2.88 Å) and 2 Fe at 2.87 Å", "Rh1": "4 B at 2.20 Å, 6 Rh (4 at 2.71 and 2 at 2.87 Å) and 4 Fe at 2.72 Å", "Rh2": "2 B at 2.10 Å (86° apart), 2 Zn at 2.53 Å, 6 Rh at 2.71 to 2.95 Å and 4 Fe (2 at 2.74 and 2 at 2.88 Å)", "Zn": "8 Rh at 2.53 Å and 2 Zn at 2.87 Å", "B": "6 Rh (4 at 2.10 and 2 at 2.20 Å) and 3 Fe (1 at 2.54 and 2 at 2.85 Å)"}, "shortest_distances_of_other_pairs_Å": {"Fe–Zn": 3.39}, "lowest_mixture_of_other_formulas": [{"formula": "Fe3Rh4Zn", "space_group": "R-3m", "share_of_atoms": 0.533, "formation_energy_eV_per_atom": -0.339, "structure_is_by_analogy": true}, {"formula": "RhB", "space_group": "P6_3/mmc", "share_of_atoms": 0.333, "formation_energy_eV_per_atom": -0.435, "structure_is_from": "the Materials Project"}, {"formula": "Rh2ZnB", "space_group": "Cmcm", "share_of_atoms": 0.133, "formation_energy_eV_per_atom": -0.48, "structure_is_from": "OQMD"}], "energy_above_that_mixture_meV_per_atom": 30}, "structure": {"cell": {"a": 9.214, "c": 2.871}, "sites": [["Fe", "4g", 0.1771, 0.6771, 0], ["Rh", "2c", 0, 0.5, 0.5], ["Rh", "8j", 0.0719, 0.2147, 0.5], ["Zn", "2a", 0, 0, 0], ["B", "4g", 0.3716, 0.8716, 0]], "relaxed_in": "r²SCAN", "before_relaxation": {"source": "a calculated one from the Alexandria database", "space_group": "P4/mbm", "cell": {"a": 9.312, "c": 2.877}, "sites": [["Fe", "4g", 0.1777, 0.6777, 0], ["Rh", "2c", 0, 0.5, 0.5], ["Rh", "8j", 0.0706, 0.2155, 0.5], ["Zn", "2a", 0, 0, 0], ["B", "4g", 0.3719, 0.8719, 0]]}}, "notes_on_the_results": {"notes": ["The formation energy is relative to ferromagnetic bcc Fe, fcc Rh, hcp Zn and α-rhombohedral B."]}, "run_times": {"relaxation_and_ground_state": ["The learned potential PET-OMat, first guess at the structure, which DFT may not use (20 atoms): 7 s on 4 vCPUs (Intel Xeon).", "r²SCAN single point, 2 runs (20 atoms): 12 s (40 k-points, spin-polarised) and 19 s (180 k-points, light settings) on 4 vCPUs (AMD EPYC).", "r²SCAN single point, 18 runs (spin-polarised): from 11 s (20 atoms, 224 k-points, light settings) to 1.9 min (80 atoms, 96 k-points) on 16 vCPUs, summing to 11 min.", "r²SCAN relaxation, 3 runs (spin-polarised): from 17 s (20 atoms, 144 k-points, 6 steps) to 3.7 min (80 atoms, 54 k-points, 5 steps) on 16 vCPUs, summing to 5.0 min.", "r²SCAN single point with band energies (20 atoms, 352 k-points, bands at 120 k-points, spin-polarised): 35 s on 16 vCPUs (AMD EPYC).", "Together these used 4.4 vCPU-hours."]}}